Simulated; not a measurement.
{"formula": "CaS3O10", "space_group": "P2_1/c", "property": "infrared spectrum", "method": {"name": "r²SCAN, from the harmonic vibrations at Γ and the Born charges", "program": "dft", "known_error": "In our tests of r²SCAN on 200 measured infrared and Raman lines of 41 crystals, half of the frequencies were within 1.6% and nine in ten within 7%, soft ones worst, but no intensity was compared with a measurement."}, "notes": ["By symmetry, the optical modes are 42Ag + 42Bg, seen in Raman spectra alone; and 41Au + 40Bu, seen in infrared spectra alone.", "Only a few kinds of bond are examined in naming a mode's motion, so it may also stretch others.", "The lines are at their harmonic, transverse frequencies. Stability away from Γ wasn't calculated. Intensities are areas, averaged over directions and for a mole of the formula as it's written. A relative one has the largest as 100, and is null where symmetry forbids the line. Brackets give the direction of the field that is absorbed. Only the main shares of the kinetic energy are given.", "The remaining notes are on the crystal's structure and ground state.", "The gap in r²SCAN is typically 20 to 30% too narrow, by our tests."], "values": {"infrared_active_lines": 81, "strongest_line_cm-1": 1337, "its_intensity_km_per_mol": 1019, "total_intensity_km_per_mol": 8109, "highest_polar_longitudinal_frequency_cm-1": 1429, "lines": [{"frequency_cm-1": 48, "symmetry": "Bg", "relative_intensity": null, "raman_active": true, "kinetic_energy": "O 85%"}, {"frequency_cm-1": 51, "symmetry": "Ag", "relative_intensity": null, "raman_active": true, "kinetic_energy": "O 86%"}, {"frequency_cm-1": 56, "symmetry": "Bu (⊥ b)", "relative_intensity": 0, "raman_active": false, "kinetic_energy": "O 89%"}, {"frequency_cm-1": 57, "symmetry": "Ag", "relative_intensity": null, "raman_active": true, "kinetic_energy": "O 61%, S 28%"}, {"frequency_cm-1": 60, "symmetry": "Au (∥ b)", "relative_intensity": 0, "raman_active": false, "kinetic_energy": "O 78%, S 16%"}, {"frequency_cm-1": 72, "symmetry": "Au (∥ b)", "relative_intensity": 0, "raman_active": false, "kinetic_energy": "O 74%, S 19%"}, {"frequency_cm-1": 72, "symmetry": "Bg", "relative_intensity": null, "raman_active": true, "kinetic_energy": "O 72%, S 26%"}, {"frequency_cm-1": 72, "symmetry": "Ag", "relative_intensity": null, "raman_active": true, "kinetic_energy": "O 65%, S 29%"}, {"frequency_cm-1": 76, "symmetry": "Bu (⊥ b)", "relative_intensity": 0, "raman_active": false, "kinetic_energy": "O 68%, S 29%"}, {"frequency_cm-1": 83, "symmetry": "Ag", "relative_intensity": null, "raman_active": true, "kinetic_energy": "O 60%, S 31%"}, {"frequency_cm-1": 87, "symmetry": "Au (∥ b)", "relative_intensity": 0, "raman_active": false, "kinetic_energy": "O 70%, S 29%"}, {"frequency_cm-1": 92, "symmetry": "Ag", "relative_intensity": null, "raman_active": true, "kinetic_energy": "O 81%"}, {"frequency_cm-1": 93, "symmetry": "Bg", "relative_intensity": null, "raman_active": true, "kinetic_energy": "O 73%, S 23%"}, {"frequency_cm-1": 93, "symmetry": "Bu (⊥ b)", "relative_intensity": 0, "raman_active": false, "kinetic_energy": "O 83%, S 16%"}, {"frequency_cm-1": 96, "symmetry": "Au (∥ b)", "relative_intensity": 0, "raman_active": false, "kinetic_energy": "O 76%, S 24%"}, {"frequency_cm-1": 96, "symmetry": "Bu (⊥ b)", "relative_intensity": 1, "raman_active": false, "kinetic_energy": "O 72%, S 18%"}, {"frequency_cm-1": 96, "symmetry": "Bg", "relative_intensity": null, "raman_active": true, "kinetic_energy": "O 79%, S 19%"}, {"frequency_cm-1": 99, "symmetry": "Ag", "relative_intensity": null, "raman_active": true, "kinetic_energy": "O 82%, S 17%"}, {"frequency_cm-1": 104, "symmetry": "Au (∥ b)", "relative_intensity": 0, "raman_active": false, "kinetic_energy": "O 69%, S 25%"}, {"frequency_cm-1": 110, "symmetry": "Bg", "relative_intensity": null, "raman_active": true, "kinetic_energy": "O 62%, S 25%"}, {"frequency_cm-1": 111, "symmetry": "Ag", "relative_intensity": null, "raman_active": true, "kinetic_energy": "O 61%, Ca 22%, S 17%"}, {"frequency_cm-1": 112, "symmetry": "Bu (⊥ b)", "relative_intensity": 0, "raman_active": false, "kinetic_energy": "O 76%, S 18%"}, {"frequency_cm-1": 116, "symmetry": "Bg", "relative_intensity": null, "raman_active": true, "kinetic_energy": "O 70%, S 24%"}, {"frequency_cm-1": 120, "symmetry": "Au (∥ b)", "relative_intensity": 0, "raman_active": false, "kinetic_energy": "O 78%, S 20%"}, {"frequency_cm-1": 120, "symmetry": "Ag", "relative_intensity": null, "raman_active": true, "kinetic_energy": "O 70%, S 21%"}, {"frequency_cm-1": 124, "symmetry": "Bg", "relative_intensity": null, "raman_active": true, "kinetic_energy": "O 84%"}, {"frequency_cm-1": 126, "symmetry": "Bg", "relative_intensity": null, "raman_active": true, "kinetic_energy": "O 64%, S 18%, Ca 18%"}, {"frequency_cm-1": 130, "symmetry": "Au (∥ b)", "relative_intensity": 2, "raman_active": false, "kinetic_energy": "O 76%"}, {"frequency_cm-1": 135, "symmetry": "Bu (⊥ b)", "relative_intensity": 0, "raman_active": false, "kinetic_energy": "O 72%, S 23%"}, {"frequency_cm-1": 136, "symmetry": "Bg", "relative_intensity": null, "raman_active": true, "kinetic_energy": "O 68%, S 26%"}, {"frequency_cm-1": 137, "symmetry": "Au (∥ b)", "relative_intensity": 0, "raman_active": false, "kinetic_energy": "O 81%, S 17%"}, {"frequency_cm-1": 139, "symmetry": "Ag", "relative_intensity": null, "raman_active": true, "kinetic_energy": "O 82%"}, {"frequency_cm-1": 141, "symmetry": "Bu (⊥ b)", "relative_intensity": 0, "raman_active": false, "kinetic_energy": "O 75%, S 20%"}, {"frequency_cm-1": 142, "symmetry": "Au (∥ b)", "relative_intensity": 0, "raman_active": false, "kinetic_energy": "O 80%, S 15%"}, {"frequency_cm-1": 143, "symmetry": "Ag", "relative_intensity": null, "raman_active": true, "kinetic_energy": "O 67%, S 20%"}, {"frequency_cm-1": 147, "symmetry": "Bu (⊥ b)", "relative_intensity": 0, "raman_active": false, "kinetic_energy": "O 82%"}, {"frequency_cm-1": 154, "symmetry": "Bg", "relative_intensity": null, "raman_active": true, "kinetic_energy": "O 63%, Ca 21%, S 16%"}, {"frequency_cm-1": 168, "symmetry": "Au (∥ b)", "relative_intensity": 3, "raman_active": false, "kinetic_energy": "O 51%, Ca 36%"}, {"frequency_cm-1": 168, "symmetry": "Bu (⊥ b)", "relative_intensity": 1, "raman_active": false, "kinetic_energy": "O 66%, Ca 20%"}, {"frequency_cm-1": 171, "symmetry": "Bg", "relative_intensity": null, "raman_active": true, "kinetic_energy": "O 61%, Ca 23%, S 16%"}, {"frequency_cm-1": 179, "symmetry": "Au (∥ b)", "relative_intensity": 9, "raman_active": false, "kinetic_energy": "Ca 62%, O 32%"}, {"frequency_cm-1": 181, "symmetry": "Bu (⊥ b)", "relative_intensity": 8, "raman_active": false, "kinetic_energy": "Ca 58%, O 35%"}, {"frequency_cm-1": 183, "symmetry": "Ag", "relative_intensity": null, "raman_active": true, "kinetic_energy": "Ca 50%, O 41%"}, {"frequency_cm-1": 183, "symmetry": "Bg", "relative_intensity": null, "raman_active": true, "kinetic_energy": "O 68%, Ca 26%"}, {"frequency_cm-1": 195, "symmetry": "Ag", "relative_intensity": null, "raman_active": true, "kinetic_energy": "Ca 55%, O 39%"}, {"frequency_cm-1": 199, "symmetry": "Bg", "relative_intensity": null, "raman_active": true, "kinetic_energy": "Ca 83%"}, {"frequency_cm-1": 203, "symmetry": "Ag", "relative_intensity": null, "raman_active": true, "kinetic_energy": "O 60%, Ca 33%"}, {"frequency_cm-1": 207, "symmetry": "Bu (⊥ b)", "relative_intensity": 10, "raman_active": false, "kinetic_energy": "O 50%, Ca 43%"}, {"frequency_cm-1": 207, "symmetry": "Au (∥ b)", "relative_intensity": 0, "raman_active": false, "kinetic_energy": "Ca 80%, O 17%"}, {"frequency_cm-1": 209, "symmetry": "Au (∥ b)", "relative_intensity": 5, "raman_active": false, "kinetic_energy": "O 84%"}, {"frequency_cm-1": 212, "symmetry": "Bg", "relative_intensity": null, "raman_active": true, "kinetic_energy": "Ca 52%, O 41%"}, {"frequency_cm-1": 212, "symmetry": "Bu (⊥ b)", "relative_intensity": 21, "raman_active": false, "kinetic_energy": "Ca 63%, O 34%"}, {"frequency_cm-1": 216, "symmetry": "Ag", "relative_intensity": null, "raman_active": true, "kinetic_energy": "O 58%, Ca 35%"}, {"frequency_cm-1": 219, "symmetry": "Ag", "relative_intensity": null, "raman_active": true, "kinetic_energy": "O 62%, Ca 31%"}, {"frequency_cm-1": 220, "symmetry": "Au (∥ b)", "relative_intensity": 13, "raman_active": false, "kinetic_energy": "O 61%, Ca 33%"}, {"frequency_cm-1": 223, "symmetry": "Bg", "relative_intensity": null, "raman_active": true, "kinetic_energy": "O 66%, Ca 27%"}, {"frequency_cm-1": 225, "symmetry": "Bu (⊥ b)", "relative_intensity": 7, "raman_active": false, "kinetic_energy": "O 63%, Ca 30%"}, {"frequency_cm-1": 247, "symmetry": "Au (∥ b)", "relative_intensity": 1, "raman_active": false, "kinetic_energy": "O 72%"}, {"frequency_cm-1": 251, "symmetry": "Ag", "relative_intensity": null, "raman_active": true, "kinetic_energy": "O 76%"}, {"frequency_cm-1": 255, "symmetry": "Bg", "relative_intensity": null, "raman_active": true, "kinetic_energy": "O 79%, S 16%"}, {"frequency_cm-1": 257, "symmetry": "Bu (⊥ b)", "relative_intensity": 4, "raman_active": false, "kinetic_energy": "O 79%, S 18%"}, {"frequency_cm-1": 292, "symmetry": "Ag", "relative_intensity": null, "raman_active": true, "kinetic_energy": "O 86%"}, {"frequency_cm-1": 292, "symmetry": "Bu (⊥ b)", "relative_intensity": 12, "raman_active": false, "kinetic_energy": "O 86%"}, {"frequency_cm-1": 294, "symmetry": "Bg", "relative_intensity": null, "raman_active": true, "kinetic_energy": "O 90%"}, {"frequency_cm-1": 299, "symmetry": "Au (∥ b)", "relative_intensity": 0, "raman_active": false, "kinetic_energy": "O 88%"}, {"frequency_cm-1": 316, "symmetry": "Au (∥ b)", "relative_intensity": 0, "raman_active": false, "kinetic_energy": "O 89%"}, {"frequency_cm-1": 319, "symmetry": "Bu (⊥ b)", "relative_intensity": 0, "raman_active": false, "kinetic_energy": "O 90%"}, {"frequency_cm-1": 321, "symmetry": "Bg", "relative_intensity": null, "raman_active": true, "kinetic_energy": "O 90%"}, {"frequency_cm-1": 322, "symmetry": "Ag", "relative_intensity": null, "raman_active": true, "kinetic_energy": "O 89%"}, {"frequency_cm-1": 325, "symmetry": "Bu (⊥ b)", "relative_intensity": 0, "raman_active": false, "kinetic_energy": "O 89%"}, {"frequency_cm-1": 329, "symmetry": "Au (∥ b)", "relative_intensity": 0, "raman_active": false, "kinetic_energy": "O 89%"}, {"frequency_cm-1": 330, "symmetry": "Ag", "relative_intensity": null, "raman_active": true, "kinetic_energy": "O 87%"}, {"frequency_cm-1": 333, "symmetry": "Bg", "relative_intensity": null, "raman_active": true, "kinetic_energy": "O 87%"}, {"frequency_cm-1": 348, "symmetry": "Au (∥ b)", "relative_intensity": 0, "raman_active": false, "kinetic_energy": "O 79%, S 21%"}, {"frequency_cm-1": 348, "symmetry": "Bu (⊥ b)", "relative_intensity": 0, "raman_active": false, "kinetic_energy": "O 81%, S 19%"}, {"frequency_cm-1": 349, "symmetry": "Ag", "relative_intensity": null, "raman_active": true, "kinetic_energy": "O 81%, S 19%"}, {"frequency_cm-1": 350, "symmetry": "Bg", "relative_intensity": null, "raman_active": true, "kinetic_energy": "O 81%, S 18%"}, {"frequency_cm-1": 370, "symmetry": "Bu (⊥ b)", "relative_intensity": 0, "raman_active": false, "kinetic_energy": "O 93%"}, {"frequency_cm-1": 373, "symmetry": "Ag", "relative_intensity": null, "raman_active": true, "kinetic_energy": "O 93%"}, {"frequency_cm-1": 373, "symmetry": "Au (∥ b)", "relative_intensity": 0, "raman_active": false, "kinetic_energy": "O 94%"}, {"frequency_cm-1": 376, "symmetry": "Bg", "relative_intensity": null, "raman_active": true, "kinetic_energy": "O 92%"}, {"frequency_cm-1": 431, "symmetry": "Bu (⊥ b)", "relative_intensity": 0, "raman_active": false, "kinetic_energy": "O 98%"}, {"frequency_cm-1": 432, "symmetry": "Au (∥ b)", "relative_intensity": 2, "raman_active": false, "kinetic_energy": "O 97%"}, {"frequency_cm-1": 433, "symmetry": "Bg", "relative_intensity": null, "raman_active": true, "kinetic_energy": "O 99%"}, {"frequency_cm-1": 438, "symmetry": "Ag", "relative_intensity": null, "raman_active": true, "kinetic_energy": "O 99%"}, {"frequency_cm-1": 494, "symmetry": "Bu (⊥ b)", "relative_intensity": 63, "raman_active": false, "kinetic_energy": "O 50%, S 49%"}, {"frequency_cm-1": 500, "symmetry": "Ag", "relative_intensity": null, "raman_active": true, "kinetic_energy": "S 52%, O 47%"}, {"frequency_cm-1": 506, "symmetry": "Au (∥ b)", "relative_intensity": 16, "raman_active": false, "kinetic_energy": "O 79%, S 21%"}, {"frequency_cm-1": 510, "symmetry": "Ag", "relative_intensity": null, "raman_active": true, "kinetic_energy": "O 89%"}, {"frequency_cm-1": 512, "symmetry": "Bg", "relative_intensity": null, "raman_active": true, "kinetic_energy": "O 71%, S 28%"}, {"frequency_cm-1": 513, "symmetry": "Bu (⊥ b)", "relative_intensity": 2, "raman_active": false, "kinetic_energy": "O 86%"}, {"frequency_cm-1": 516, "symmetry": "Au (∥ b)", "relative_intensity": 13, "raman_active": false, "kinetic_energy": "O 69%, S 30%"}, {"frequency_cm-1": 518, "symmetry": "Bg", "relative_intensity": null, "raman_active": true, "kinetic_energy": "O 63%, S 35%"}, {"frequency_cm-1": 526, "symmetry": "Bu (⊥ b)", "relative_intensity": 4, "raman_active": false, "kinetic_energy": "O 80%, S 20%"}, {"frequency_cm-1": 528, "symmetry": "Ag", "relative_intensity": null, "raman_active": true, "kinetic_energy": "O 81%, S 19%"}, {"frequency_cm-1": 530, "symmetry": "Bg", "relative_intensity": null, "raman_active": true, "kinetic_energy": "O 81%, S 19%"}, {"frequency_cm-1": 534, "symmetry": "Au (∥ b)", "relative_intensity": 5, "raman_active": false, "kinetic_energy": "O 69%, S 29%"}, {"frequency_cm-1": 542, "symmetry": "Au (∥ b)", "relative_intensity": 0, "raman_active": false, "kinetic_energy": "O 69%, S 31%"}, {"frequency_cm-1": 548, "symmetry": "Ag", "relative_intensity": null, "raman_active": true, "kinetic_energy": "O 66%, S 34%"}, {"frequency_cm-1": 551, "symmetry": "Bu (⊥ b)", "relative_intensity": 22, "raman_active": false, "kinetic_energy": "O 62%, S 38%"}, {"frequency_cm-1": 557, "symmetry": "Bu (⊥ b)", "relative_intensity": 13, "raman_active": false, "kinetic_energy": "O 74%, S 25%"}, {"frequency_cm-1": 558, "symmetry": "Bg", "relative_intensity": null, "raman_active": true, "kinetic_energy": "O 76%, S 24%"}, {"frequency_cm-1": 561, "symmetry": "Bg", "relative_intensity": null, "raman_active": true, "kinetic_energy": "O 76%, S 23%"}, {"frequency_cm-1": 562, "symmetry": "Ag", "relative_intensity": null, "raman_active": true, "kinetic_energy": "O 74%, S 25%"}, {"frequency_cm-1": 563, "symmetry": "Bu (⊥ b)", "relative_intensity": 4, "raman_active": false, "kinetic_energy": "O 76%, S 23%"}, {"frequency_cm-1": 564, "symmetry": "Au (∥ b)", "relative_intensity": 11, "raman_active": false, "kinetic_energy": "O 75%, S 24%"}, {"frequency_cm-1": 568, "symmetry": "Ag", "relative_intensity": null, "raman_active": true, "kinetic_energy": "O 74%, S 25%"}, {"frequency_cm-1": 572, "symmetry": "Au (∥ b)", "relative_intensity": 0, "raman_active": false, "kinetic_energy": "O 73%, S 26%"}, {"frequency_cm-1": 578, "symmetry": "Bg", "relative_intensity": null, "raman_active": true, "kinetic_energy": "O 81%, S 19%"}, {"frequency_cm-1": 589, "symmetry": "Ag", "relative_intensity": null, "raman_active": true, "kinetic_energy": "O 78%, S 21%"}, {"frequency_cm-1": 595, "symmetry": "Au (∥ b)", "relative_intensity": 2, "raman_active": false, "kinetic_energy": "O 75%, S 24%"}, {"frequency_cm-1": 597, "symmetry": "Bu (⊥ b)", "relative_intensity": 10, "raman_active": false, "kinetic_energy": "O 85%, S 15%"}, {"frequency_cm-1": 600, "symmetry": "Bg", "relative_intensity": null, "raman_active": true, "kinetic_energy": "O 75%, S 24%"}, {"frequency_cm-1": 626, "symmetry": "Ag", "relative_intensity": null, "raman_active": true, "kinetic_energy": "O 71%, S 29%"}, {"frequency_cm-1": 627, "symmetry": "Au (∥ b)", "relative_intensity": 0, "raman_active": false, "kinetic_energy": "O 70%, S 30%"}, {"frequency_cm-1": 630, "symmetry": "Bu (⊥ b)", "relative_intensity": 4, "raman_active": false, "kinetic_energy": "O 68%, S 32%"}, {"frequency_cm-1": 631, "symmetry": "Bg", "relative_intensity": null, "raman_active": true, "kinetic_energy": "O 70%, S 30%"}, {"frequency_cm-1": 632, "symmetry": "Au (∥ b)", "relative_intensity": 4, "raman_active": false, "kinetic_energy": "O 70%, S 29%"}, {"frequency_cm-1": 633, "symmetry": "Bg", "relative_intensity": null, "raman_active": true, "kinetic_energy": "O 69%, S 31%"}, {"frequency_cm-1": 634, "symmetry": "Bu (⊥ b)", "relative_intensity": 9, "raman_active": false, "kinetic_energy": "O 73%, S 27%"}, {"frequency_cm-1": 637, "symmetry": "Ag", "relative_intensity": null, "raman_active": true, "kinetic_energy": "O 75%, S 25%"}, {"frequency_cm-1": 696, "symmetry": "Ag", "relative_intensity": null, "raman_active": true, "kinetic_energy": "O 81%, S 19%"}, {"frequency_cm-1": 700, "symmetry": "Bu (⊥ b)", "relative_intensity": 23, "raman_active": false, "kinetic_energy": "O 79%, S 21%"}, {"frequency_cm-1": 706, "symmetry": "Au (∥ b)", "relative_intensity": 0, "raman_active": false, "kinetic_energy": "O 77%, S 22%"}, {"frequency_cm-1": 716, "symmetry": "Bg", "relative_intensity": null, "raman_active": true, "kinetic_energy": "O 72%, S 27%"}, {"frequency_cm-1": 843, "symmetry": "Ag", "relative_intensity": null, "raman_active": true, "kinetic_energy": "O 62%, S 38%", "motion": "stretches S–O"}, {"frequency_cm-1": 844, "symmetry": "Bu (⊥ b)", "relative_intensity": 34, "raman_active": false, "kinetic_energy": "O 58%, S 42%", "motion": "stretches S–O"}, {"frequency_cm-1": 848, "symmetry": "Bg", "relative_intensity": null, "raman_active": true, "kinetic_energy": "O 64%, S 36%", "motion": "stretches S–O"}, {"frequency_cm-1": 853, "symmetry": "Bu (⊥ b)", "relative_intensity": 24, "raman_active": false, "kinetic_energy": "O 85%", "motion": "stretches S–O"}, {"frequency_cm-1": 855, "symmetry": "Au (∥ b)", "relative_intensity": 20, "raman_active": false, "kinetic_energy": "O 86%", "motion": "stretches S–O"}, {"frequency_cm-1": 861, "symmetry": "Au (∥ b)", "relative_intensity": 20, "raman_active": false, "kinetic_energy": "O 59%, S 41%", "motion": "stretches S–O"}, {"frequency_cm-1": 868, "symmetry": "Ag", "relative_intensity": null, "raman_active": true, "kinetic_energy": "O 81%, S 19%", "motion": "stretches S–O"}, {"frequency_cm-1": 882, "symmetry": "Bg", "relative_intensity": null, "raman_active": true, "kinetic_energy": "O 80%, S 20%", "motion": "stretches S–O"}, {"frequency_cm-1": 1096, "symmetry": "Au (∥ b)", "relative_intensity": 0, "raman_active": false, "kinetic_energy": "O 94%", "motion": "stretches S–O"}, {"frequency_cm-1": 1096, "symmetry": "Bu (⊥ b)", "relative_intensity": 17, "raman_active": false, "kinetic_energy": "O 94%", "motion": "stretches S–O"}, {"frequency_cm-1": 1098, "symmetry": "Ag", "relative_intensity": null, "raman_active": true, "kinetic_energy": "O 93%", "motion": "stretches S–O"}, {"frequency_cm-1": 1100, "symmetry": "Bg", "relative_intensity": null, "raman_active": true, "kinetic_energy": "O 93%", "motion": "stretches S–O"}, {"frequency_cm-1": 1116, "symmetry": "Bu (⊥ b)", "relative_intensity": 2, "raman_active": false, "kinetic_energy": "O 92%", "motion": "stretches S–O"}, {"frequency_cm-1": 1118, "symmetry": "Ag", "relative_intensity": null, "raman_active": true, "kinetic_energy": "O 93%", "motion": "stretches S–O"}, {"frequency_cm-1": 1118, "symmetry": "Bg", "relative_intensity": null, "raman_active": true, "kinetic_energy": "O 93%", "motion": "stretches S–O"}, {"frequency_cm-1": 1118, "symmetry": "Au (∥ b)", "relative_intensity": 3, "raman_active": false, "kinetic_energy": "O 93%", "motion": "stretches S–O"}, {"frequency_cm-1": 1202, "symmetry": "Bu (⊥ b)", "relative_intensity": 15, "raman_active": false, "kinetic_energy": "O 74%, S 26%", "motion": "stretches S–O"}, {"frequency_cm-1": 1206, "symmetry": "Au (∥ b)", "relative_intensity": 10, "raman_active": false, "kinetic_energy": "O 73%, S 27%", "motion": "stretches S–O"}, {"frequency_cm-1": 1209, "symmetry": "Bg", "relative_intensity": null, "raman_active": true, "kinetic_energy": "O 72%, S 28%", "motion": "stretches S–O"}, {"frequency_cm-1": 1209, "symmetry": "Ag", "relative_intensity": null, "raman_active": true, "kinetic_energy": "O 73%, S 27%", "motion": "stretches S–O"}, {"frequency_cm-1": 1291, "symmetry": "Ag", "relative_intensity": null, "raman_active": true, "kinetic_energy": "O 56%, S 44%", "motion": "stretches S–O"}, {"frequency_cm-1": 1293, "symmetry": "Au (∥ b)", "relative_intensity": 56, "raman_active": false, "kinetic_energy": "O 56%, S 44%", "motion": "stretches S–O"}, {"frequency_cm-1": 1297, "symmetry": "Bg", "relative_intensity": null, "raman_active": true, "kinetic_energy": "O 56%, S 44%", "motion": "stretches S–O"}, {"frequency_cm-1": 1302, "symmetry": "Bu (⊥ b)", "relative_intensity": 9, "raman_active": false, "kinetic_energy": "O 56%, S 44%", "motion": "stretches S–O"}, {"frequency_cm-1": 1313, "symmetry": "Ag", "relative_intensity": null, "raman_active": true, "kinetic_energy": "O 55%, S 45%", "motion": "stretches S–O"}, {"frequency_cm-1": 1315, "symmetry": "Au (∥ b)", "relative_intensity": 42, "raman_active": false, "kinetic_energy": "O 55%, S 45%", "motion": "stretches S–O"}, {"frequency_cm-1": 1322, "symmetry": "Au (∥ b)", "relative_intensity": 2, "raman_active": false, "kinetic_energy": "O 55%, S 45%", "motion": "stretches S–O"}, {"frequency_cm-1": 1323, "symmetry": "Bu (⊥ b)", "relative_intensity": 27, "raman_active": false, "kinetic_energy": "O 56%, S 44%", "motion": "stretches S–O"}, {"frequency_cm-1": 1324, "symmetry": "Bg", "relative_intensity": null, "raman_active": true, "kinetic_energy": "O 56%, S 44%", "motion": "stretches S–O"}, {"frequency_cm-1": 1329, "symmetry": "Ag", "relative_intensity": null, "raman_active": true, "kinetic_energy": "O 56%, S 44%", "motion": "stretches S–O"}, {"frequency_cm-1": 1335, "symmetry": "Bg", "relative_intensity": null, "raman_active": true, "kinetic_energy": "O 56%, S 44%", "motion": "stretches S–O"}, {"frequency_cm-1": 1337, "symmetry": "Bu (⊥ b)", "relative_intensity": 100, "raman_active": false, "kinetic_energy": "O 55%, S 45%", "motion": "stretches S–O"}, {"frequency_cm-1": 1345, "symmetry": "Ag", "relative_intensity": null, "raman_active": true, "kinetic_energy": "O 56%, S 44%", "motion": "stretches S–O"}, {"frequency_cm-1": 1369, "symmetry": "Au (∥ b)", "relative_intensity": 18, "raman_active": false, "kinetic_energy": "O 55%, S 45%", "motion": "stretches S–O"}, {"frequency_cm-1": 1372, "symmetry": "Bu (⊥ b)", "relative_intensity": 46, "raman_active": false, "kinetic_energy": "O 55%, S 45%", "motion": "stretches S–O"}, {"frequency_cm-1": 1383, "symmetry": "Bg", "relative_intensity": null, "raman_active": true, "kinetic_energy": "O 53%, S 47%", "motion": "stretches S–O"}, {"frequency_cm-1": 1383, "symmetry": "Ag", "relative_intensity": null, "raman_active": true, "kinetic_energy": "O 53%, S 47%", "motion": "stretches S–O"}, {"frequency_cm-1": 1394, "symmetry": "Bg", "relative_intensity": null, "raman_active": true, "kinetic_energy": "O 55%, S 45%", "motion": "stretches S–O"}, {"frequency_cm-1": 1400, "symmetry": "Bu (⊥ b)", "relative_intensity": 33, "raman_active": false, "kinetic_energy": "O 54%, S 46%", "motion": "stretches S–O"}, {"frequency_cm-1": 1403, "symmetry": "Au (∥ b)", "relative_intensity": 6, "raman_active": false, "kinetic_energy": "O 55%, S 45%", "motion": "stretches S–O"}]}, "structure": {"cell": {"a": 8.425, "b": 9.075, "c": 12.935, "beta": 128.83}, "sites": [["Ca", "4e", 0.2259, 0.2253, 0.0228], ["S", "4e", 0.0556, 0.0763, 0.2128], ["S", "4e", 0.2961, 0.612, 0.1388], ["S", "4e", 0.3533, 0.6645, 0.502], ["O", "4e", 0.0078, 0.5759, 0.6728], ["O", "4e", 0.0918, 0.6552, 0.0795], ["O", "4e", 0.1182, 0.1609, 0.1497], ["O", "4e", 0.1646, 0.1045, 0.3511], ["O", "4e", 0.1784, 0.6497, 0.3488], ["O", "4e", 0.3196, 0.5644, 0.5716], ["O", "4e", 0.328, 0.0423, 0.6338], ["O", "4e", 0.3299, 0.6721, 0.0273], ["O", "4e", 0.4526, 0.6863, 0.26], ["O", "4e", 0.4608, 0.1578, 0.9793]], "relaxed_in": "r²SCAN", "starting_structure": "a calculated one from the Materials Project"}, "ground_state": {"method": "r²SCAN", "program": "dft", "energy_above_hull_meV_per_atom": 0, "magnetic_order": "none"}, "notes_on_the_results": {"notes": ["The Born charges, as means over directions and each element's atoms, are 2.80 for Ca, 3.45 for S and −1.32 for O. A line's dipole needn't follow from the mean Born charges, since their principal values run from 2.64 to 4.04 for S and from −3.24 to −0.67 for O."]}, "run_times": {"this_property": ["r²SCAN DFPT Γ-point phonons, permittivity and Born charges with their ground state (56 atoms, 12 k-points, further k-points of its own for the field's response): 3.6 min on 16 vCPUs (AMD EPYC)."]}}